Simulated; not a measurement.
{"formula": "Pd7Ge", "space_group": "Fm-3m", "property": "shifts of the vibrations at Γ with pressure", "method": {"name": "harmonic modes at Γ, from force constants by perturbation theory in r²SCAN, in cells with 2% less and more volume, with the shape and atoms relaxed", "program": "The DFT code, with our own scripts for the modes and their slopes", "known_error": "In our only test on a metal, Sb, the slope was nearly twice the measured one, while in 14 insulators without moments, half of 62 measured slopes, all under 10 cm⁻¹ per GPa, were met within 0.4."}, "notes": ["A Grüneisen parameter is −d ln ν/d ln V, and a slope is that times the frequency over the bulk modulus, both at zero pressure and 0 K.", "A line whose frequency is imaginary or zero is given no shift.", "In our tests, two codes' Grüneisen parameters differed by up to 0.15 for lines above 170 cm⁻¹, and mostly by up to 0.4 for those from 90 to 150, and none under 90 was compared. For a line near 90 cm⁻¹ that pressure softens fast, they were −5.9 and −4.4.", "A negative frequency is an imaginary one.", "The k-points can move a metal's low modes far: in our tests a denser mesh raised one by half in one metal, and made a large imaginary one real in another."], "caution": "Some of these results are doubtful; see the notes after them.", "structure": {"cell": {"a": 7.801}, "sites": [["Pd", "4a", 0, 0, 0], ["Pd", "24d", 0, 0.25, 0.25], ["Ge", "4b", 0.5, 0.5, 0.5]], "relaxed_in": "r²SCAN", "starting_structure": "a calculated one from the Alexandria database"}, "values": {"highest_mode_slope_cm-1_per_GPa": null, "highest_mode_gruneisen_parameter": null, "least_gruneisen_parameter_of_modes_from_50_cm-1": null, "modes": [{"frequency_cm-1": -38, "symmetry": "T2u", "allowed_in": "neither Raman nor infrared", "gruneisen_parameter": null, "slope_cm-1_per_GPa": null, "kinetic_energy_and_motion": "Pd 100%; stretches Pd–Ge"}, {"frequency_cm-1": 51, "symmetry": "T1u", "allowed_in": "infrared", "gruneisen_parameter": null, "slope_cm-1_per_GPa": null, "kinetic_energy_and_motion": "Ge 88%; stretches Pd–Ge"}, {"frequency_cm-1": 111, "symmetry": "Eu", "allowed_in": "neither Raman nor infrared", "gruneisen_parameter": null, "slope_cm-1_per_GPa": null, "kinetic_energy_and_motion": "Pd 100%"}, {"frequency_cm-1": 139, "symmetry": "T1u", "allowed_in": "infrared", "gruneisen_parameter": null, "slope_cm-1_per_GPa": null, "kinetic_energy_and_motion": "Pd 99%"}, {"frequency_cm-1": 143, "symmetry": "T2u", "allowed_in": "neither Raman nor infrared", "gruneisen_parameter": null, "slope_cm-1_per_GPa": null, "kinetic_energy_and_motion": "Pd 100%"}, {"frequency_cm-1": 203, "symmetry": "T1u", "allowed_in": "infrared", "gruneisen_parameter": null, "slope_cm-1_per_GPa": null, "kinetic_energy_and_motion": "Pd 99%"}, {"frequency_cm-1": 230, "symmetry": "T1u", "allowed_in": "infrared", "gruneisen_parameter": null, "slope_cm-1_per_GPa": null, "kinetic_energy_and_motion": "Pd 100%"}, {"frequency_cm-1": 240, "symmetry": "A2u", "allowed_in": "neither Raman nor infrared", "gruneisen_parameter": null, "slope_cm-1_per_GPa": null, "kinetic_energy_and_motion": "Pd 100%"}], "bulk_modulus_GPa": 182}, "ground_state": {"method": "r²SCAN", "program": "dft", "energy_above_hull_meV_per_atom": 48, "magnetic_order": "none"}, "notes_on_the_results": {"notes": ["If it's really a metal, free electrons largely hide the infrared lines.", "An imaginary frequency means that in r²SCAN the crystal would distort along that vibration. Moving the atoms along the vibration at 38i cm⁻¹ would lower the space group to I-42m, R32 or Imm2, or further, depending on how its components are combined.", "No shift counts as a value, since the structure is unstable as calculated.", "Its harmonic spectrum, by frozen waves, has a mode of 38i cm⁻¹ at Γ, so the crystal may distort at 0 K, and all of this is for the undistorted structure."]}, "run_times": {"this_property": ["r²SCAN relaxation in a fixed cell, 3 runs (8 atoms, 9×9×9 k-mesh, 1 step): 6 to 7 s each on 4 vCPUs (Intel Xeon), summing to 19 s.", "r²SCAN DFPT Γ-point phonons with their ground state, 3 runs (8 atoms, 9×9×9 k-mesh): 11 to 17 min each on 16 vCPUs (Intel Xeon), summing to 38 min.", "Together these used 10 vCPU-hours."]}}